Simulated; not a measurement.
{"formula": "MgScZrS4", "space_group": "Imma", "property": "Bader charges", "method": {"name": "r²SCAN, with Bader's analysis of the density", "program": "our DFT code", "known_error": "In our tests on over 100 crystals, our DFT code's and VASP's mean charges of an element differed by 0.01 e in the median, and by about 0.3 e at most, in perchlorates, where our DFT code's match a calculation with all the electrons."}, "notes": ["A Bader charge is not an oxidation state: in a salt it's usually smaller, and in an alloy it also counts how the atoms share the space.", "Our own script averages the atoms' charges, and gives any maximum of the density on a bond between two like atoms of a non-metal or metalloid to those atoms.", "Electrons between the atoms, as in an electride, count as an atom's unless the density has a maximum there."], "structure": {"cell": {"a": 7.399, "b": 7.638, "c": 10.718}, "sites": [["Mg", "4e", 0, 0.25, 0.6262], ["Sc", "4a", 0, 0, 0], ["Zr", "4c", 0.25, 0.25, 0.25], ["S", "8h", 0, 0.0101, 0.2423], ["S", "8i", 0.2368, 0.25, 0.0083]], "relaxed_in": "r²SCAN", "starting_structure": "a calculated one from the Alexandria database"}, "values": {"mean_charges_e": {"Mg": 1.68, "Sc": 1.85, "Zr": 2.05, "S": -1.39}, "mean_basin_volumes_Å3": {"Mg": 6.5, "Sc": 10.3, "Zr": 13.3, "S": 30.3}}, "ground_state": {"method": "r²SCAN", "program": "our DFT code", "energy_above_hull_meV_per_atom": 47, "magnetic_order": "none"}, "run_times": {"this_property": ["Our DFT code, r²SCAN single point with Bader charges (14 atoms, 300 k-points): 18 s on 16 vCPUs (AMD EPYC)."]}}